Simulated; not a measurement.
{"formula": "TiAs2", "space_group": "I4/mcm", "property": "plasma frequency and Fermi velocity", "method": {"name": "r²SCAN", "program": "The DFT code and BoltzTraP2 26.3.1", "known_error": "In our tests on 28 metals, its plasma frequencies missed the measured ones by 13% in the median and were mostly too high, most of all in the magnets Fe and FeSn, at 1.7 and 2.6 times the measured."}, "notes": ["BoltzTraP2 interpolated the bands from 480 irreducible k-points. The sums over the Fermi surface are at 300 K, without spin–orbit coupling. The plasma frequency is Drude's, unscreened. All electrons are taken to have one mean free path λ, which isn't calculated. Correlations that make electrons heavier are left out."], "caution": "The crystal's structure or ground state is in some doubt; see the notes after the results.", "structure": {"cell": {"a": 5.779, "c": 6.25}, "sites": [["Ti", "4a", 0, 0, 0.25], ["As", "8h", 0.1473, 0.6473, 0]], "relaxed_in": "r²SCAN", "starting_structure": "a calculated one from the Alexandria database"}, "values": {"plasma_frequency_eV": 2.28, "rms_fermi_velocity_1e5_m_per_s": 3.99, "resistivity_times_mean_free_path_1e-16_ohm_m2": 38.9, "lowest_plasma_frequency_eV": 1.99, "highest_plasma_frequency_eV": 2.77, "resistivity_times_mean_free_path_along_best_axis_1e-16_ohm_m2": 27.3, "resistivity_times_mean_free_path_along_worst_axis_1e-16_ohm_m2": 49.5}, "ground_state": {"method": "r²SCAN", "program": "dft", "energy_above_hull_meV_per_atom": 51, "magnetic_order": "none"}, "notes_on_the_results": {"notes": ["The plasma frequency is 1.99 eV in the ab plane and 2.77 along c, with a root mean square of 2.28. On their own k-mesh, these sums have 0.22 states per eV and atom at the Fermi level.", "The resistivity times λ is 49.5 × 10⁻¹⁶ Ω m² in the ab plane and 27.3 along c, with a harmonic mean of 38.9.", "The remaining notes are on the crystal's structure and ground state.", "Another structure of this formula, one from the Materials Project in space group Pnnm, lies 39 meV per atom below the crystal."]}, "run_times": {"this_property": ["r²SCAN single point with band energies, 4 runs (6 atoms, 8×8×8 k-mesh): from 15 s (bands at 320 k-points) to 27 s (bands at 180 k-points) on 4 vCPUs (Intel Xeon), summing to 84 s.", "r²SCAN single point with band energies (6 atoms, 8×8×8 k-mesh, bands at 480 k-points): 8 s on 16 vCPUs (Intel Xeon).", "BoltzTraP2, band interpolation and Boltzmann transport, 3 runs (6 atoms, 4 bands): from 3 s (75 irreducible k-points) to 4 s (480 irreducible k-points) on 4 vCPUs (Intel Xeon), summing to 10 s.", "Together these used 8.4 vCPU-minutes."]}}